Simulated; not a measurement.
{"material": "amorphous Si₃₈Zn₃₇B₂₅ oxide", "family": "silicate glasses and oxynitrides", "design": {"base": "B", "second": "Si", "second_percent": 38, "third": "Zn", "third_percent": 37, "fourth": null, "fourth_percent": 0, "nitrogen": 0}, "nominal_atomic_percent": {"B": 9.98, "O": 60.08, "Si": 15.17, "Zn": 14.77}, "method": "One cell of this glass, which learned potentials quenched from the melt and DFT then relaxed. One cell's values scatter about the glass's. Springs kept the hot anions from pairing. So fast a quench leaves more disorder than a real glass has, and the composition may really crystallise or unmix. VASP then calculated the cells in r²SCAN+rVV10 at one k-point, without spin. A cell counts as relaxed if no force is over 0.15 eV/Å. A learned potential proposes how the ions follow a strain or a field, and directions in which it slides are pinned. That can leave one cell's modulus a fifth too high. The moduli are Voigt's averages, an upper bound. Neighbours are counted within 1.32 times the cation's usual distance to its three nearest anions, and their means are over the cations. The mean bond length averages each kind of bond's median. The formation energy is from the elements' crystals and molecules, whose runs had their own cutoff and k-meshes, with no correction. The electrons' responses are plain r²SCAN's. The spectrum is of independent electrons on a finer mesh, with the empty bands raised by HSE06's shift. Tauc's line is fitted where α is 30,000 to 200,000 per cm, and no gap is given where it ends well below the cells' lowest transitions. The index is at 633 nm, from ε∞ in a finite field, with that spectrum's dispersion.", "check_against_measurements": {"summary": "Against measurements on dense films and bulk glasses of oxides and oxynitrides, this method's mean error, and its root-mean-square error in a change, were: density 1% low and 5% (45 cases); Young's modulus 18% low and 21% (29 cases); index 1% high and 3% (34 cases); dielectric constant κ 3% low and 37% (76 cases); Tauc gap 13% low and 23% (31 cases, and 1 with no value). Over amorphous materials of all sorts, they were 1% high and 2% for 50 bond lengths, and 1% high and 13% for 53 coordination numbers. No formation energy or thermal conductivity was compared.", "properties": {"density": {"bar": "met", "least_change_taken_as_resolved": "12%"}, "Young's modulus": {"bar": "missed, with an error in a change of 21% (23% among films), against a bar of 11% and 64% for predicting no change", "least_change_taken_as_resolved": "26%"}, "refractive index": {"bar": "missed, with an error in a change of 4.1% among films, against a bar of 3.5% and 19% for predicting no change", "least_change_taken_as_resolved": "7%"}, "dielectric constant κ": {"bar": "missed, with an error in a change of 37% (45% among films), against a bar of 15% and 90% for predicting no change", "least_change_taken_as_resolved": "57%"}, "Tauc gap": {"bar": "missed, with an error in a change of 23%, against a bar of 9% and 39% for predicting no change", "least_change_taken_as_resolved": "26%"}, "mean bond length": {"bar": "missed, with an error in a change of 2.7% among films, against a bar of 2% and 22% for predicting no change", "least_change_taken_as_resolved": "4%"}, "mean coordination number": {"bar": "missed, with an error in a change of 13% (15% among films), against a bar of 10% and 69% for predicting no change", "least_change_taken_as_resolved": "17%"}}}, "atoms_in_the_cell": {"B": 10, "O": 62, "Si": 16, "Zn": 15}, "density_g_per_cm3": 3.332, "youngs_modulus_gpa": 71.867, "mean_coordination": 3.902, "mean_bond_length_angstrom": 1.734, "formation_energy_ev_per_atom": -2.438, "bulk_modulus_gpa": 49.557, "shear_modulus_gpa": 28.557, "failures": [], "structure_from_the_learned_potential": {"cubic_cell_side_angstrom": 10.829, "positions_angstrom": {"B": [[9.188, 0.581, 5.814], [8.451, 2.922, 6.294], [2.743, 4.051, 9.059], [10.189, 3.434, 0.36], [3.671, 2.067, 3.799], [8.201, 1.169, 3.644], [8.536, 6.618, 6.187], [2.242, 0.218, 2.451], [3.405, 4.327, 0.662], [5.523, 10.244, 6.168]], "O": [[4.827, 2.661, 3.395], [9.644, 5.973, 5.658], [5.893, 8.94, 6.452], [6.613, 3.637, 1.92], [10.623, 3.765, 4.691], [3.137, 4.511, 7.881], [0.9, 7.834, 0.877], [6.968, 1.203, 3.152], [4.285, 4.886, 1.517], [1.891, 10.245, 4.76], [8.197, 3.747, 7.308], [8.952, 4.621, 2.852], [6.076, 8.509, 1.327], [9.48, 8.573, 10.359], [4.896, 7.991, 3.679], [6.346, 5.448, 0.058], [2.641, 3.266, 1.035], [8.56, 0.27, 4.629], [6.625, 7.799, 9.656], [8.959, 3.341, 10.745], [1.89, 3.042, 9.335], [4.186, 5.799, 5.663], [8.723, 7.584, 7.153], [5.827, 5.733, 8.359], [4.464, 10.514, 5.366], [8.79, 0.351, 0.114], [8.08, 3.254, 4.997], [8.349, 5.715, 9.251], [2.934, 9.866, 1.95], [5.543, 3.087, 6.666], [2.317, 9.199, 9.223], [0.308, 5.886, 3.341], [2.909, 7.208, 7.492], [9.239, 1.963, 3.114], [0.211, 2.291, 0.304], [1.008, 8.988, 6.988], [2.446, 7.811, 5.057], [10.75, 4.548, 0.988], [5.59, 1.409, 0.99], [7.843, 10.145, 8.872], [6.248, 0.438, 6.775], [5.229, 10.059, 10.259], [1.042, 0.654, 2.245], [10.688, 8.347, 4.637], [0.693, 7.018, 8.813], [2.547, 0.91, 10.66], [7.425, 8.329, 3.694], [6.353, 6.18, 2.575], [3.066, 2.432, 4.965], [1.47, 5.549, 5.76], [6.511, 2.031, 8.92], [9.428, 6.856, 1.526], [9.813, 9.444, 1.979], [3.32, 4.773, 10.165], [4.138, 7.612, 10.482], [4.057, 1.295, 7.831], [7.261, 6.233, 5.813], [3.271, 1.005, 3.021], [9.093, 1.731, 6.523], [9.995, 10.457, 6.321], [10.499, 10.44, 8.942], [1.497, 0.69, 7.404]], "Si": [[2.78, 6.496, 5.965], [5.913, 5.045, 1.547], [5.598, 1.731, 7.585], [0.293, 10.498, 7.474], [10.207, 8.212, 1.01], [6.244, 7.797, 2.781], [5.492, 8.507, 10.642], [1.805, 2.33, 10.811], [10.106, 5.52, 2.12], [9.253, 3.433, 3.88], [1.202, 8.883, 5.199], [1.712, 8.067, 8.261], [9.138, 10.096, 9.797], [0.107, 5.381, 4.884], [6.858, 6.154, 9.542], [5.971, 2.217, 2.327]], "Zn": [[9.689, 6.948, 8.823], [8.065, 3.319, 9.161], [4.131, 0.205, 0.816], [2.865, 0.249, 8.867], [2.874, 0.754, 5.989], [9.174, 8.869, 3.714], [10.182, 0.542, 1.473], [7.3, 8.783, 7.71], [2.509, 8.539, 0.365], [6.765, 0.616, 10.269], [5.682, 7.297, 5.36], [3.773, 3.777, 6.18], [3.688, 9.455, 3.906], [6.526, 4.74, 6.801], [4.05, 6.237, 8.934]]}}, "structure_relaxed_by_dft": {"cubic_cell_side_angstrom": 10.804, "positions_angstrom": {"B": [[9.155, 0.557, 5.813], [8.435, 2.911, 6.275], [2.73, 4.035, 9.043], [10.149, 3.431, 0.363], [3.655, 2.064, 3.79], [8.18, 1.145, 3.629], [8.536, 6.599, 6.169], [2.225, 0.21, 2.454], [3.408, 4.306, 0.676], [5.503, 10.225, 6.152]], "O": [[4.821, 2.651, 3.394], [9.643, 5.945, 5.651], [5.858, 8.916, 6.452], [6.619, 3.629, 1.926], [10.612, 3.739, 4.672], [3.126, 4.496, 7.863], [0.877, 7.824, 0.879], [6.951, 1.184, 3.13], [4.291, 4.863, 1.532], [1.863, 10.231, 4.745], [8.202, 3.76, 7.276], [8.944, 4.601, 2.832], [6.068, 8.513, 1.318], [9.437, 8.552, 10.338], [4.875, 7.958, 3.655], [6.323, 5.427, 0.047], [2.635, 3.247, 1.051], [8.537, 0.249, 4.62], [6.615, 7.786, 9.631], [8.912, 3.329, 10.741], [1.872, 3.032, 9.332], [4.198, 5.782, 5.644], [8.719, 7.562, 7.144], [5.822, 5.731, 8.321], [4.444, 10.497, 5.347], [8.745, 0.36, 0.114], [8.065, 3.229, 4.969], [8.339, 5.687, 9.236], [2.917, 9.828, 1.954], [5.543, 3.087, 6.626], [2.325, 9.182, 9.207], [0.323, 5.868, 3.326], [2.922, 7.192, 7.478], [9.222, 1.937, 3.095], [0.195, 2.285, 0.324], [1.016, 8.964, 6.978], [2.447, 7.799, 5.057], [10.729, 4.558, 0.957], [5.565, 1.423, 0.977], [7.822, 10.13, 8.829], [6.238, 0.444, 6.748], [5.206, 10.046, 10.218], [1.024, 0.648, 2.247], [10.658, 8.304, 4.63], [0.711, 6.989, 8.8], [2.529, 0.892, 10.646], [7.395, 8.348, 3.694], [6.37, 6.178, 2.56], [3.036, 2.437, 4.948], [1.488, 5.523, 5.74], [6.509, 2.052, 8.893], [9.383, 6.848, 1.537], [9.765, 9.442, 1.981], [3.318, 4.755, 10.153], [4.128, 7.587, 10.47], [4.053, 1.312, 7.814], [7.262, 6.227, 5.774], [3.26, 1.003, 3.008], [9.051, 1.708, 6.52], [9.964, 10.411, 6.325], [10.478, 10.414, 8.941], [1.49, 0.696, 7.394]], "Si": [[2.791, 6.479, 5.951], [5.918, 5.034, 1.547], [5.597, 1.74, 7.56], [0.292, 10.472, 7.472], [10.158, 8.205, 1.017], [6.233, 7.793, 2.768], [5.476, 8.495, 10.61], [1.79, 2.312, 0.003], [10.09, 5.516, 2.106], [9.242, 3.411, 3.855], [1.192, 8.86, 5.189], [1.724, 8.047, 8.248], [9.102, 10.078, 9.773], [0.123, 5.356, 4.868], [6.846, 6.141, 9.515], [5.962, 2.213, 2.322]], "Zn": [[9.679, 6.928, 8.815], [8.058, 3.356, 9.132], [4.121, 0.201, 0.82], [2.88, 0.249, 8.846], [2.848, 0.763, 5.971], [9.148, 8.87, 3.726], [10.14, 0.567, 1.468], [7.285, 8.754, 7.685], [2.497, 8.521, 0.378], [6.747, 0.64, 10.247], [5.678, 7.287, 5.344], [3.763, 3.764, 6.16], [3.675, 9.42, 3.894], [6.52, 4.738, 6.758], [4.05, 6.212, 8.927]]}}, "run_times": ["melt and quench on the learned potential PET-MAD-S 1.6 (with VASP's single points, to correct its pressure), 6 runs (98 to 103 atoms): 8,850 to 9,906 s each on 4 vCPUs (AMD EPYC).", "r²SCAN+rVV10 relaxation in VASP, 6 runs (98 to 103 atoms): 556 to 5,336 s each on 16 vCPUs (AMD EPYC, Intel Xeon).", "r²SCAN response to a field in VASP, 4 runs (98 to 100 atoms): 1,066 to 3,053 s each on 16 vCPUs (AMD EPYC, Intel Xeon).", "r²SCAN response to a field in VASP (again, by damped steps, as the Born charges had missed their sum rule) (100 atoms): 2,577 s on 16 vCPUs (AMD EPYC).", "r²SCAN+rVV10 force constants in VASP, 4 runs (98 to 100 atoms): 1,137 to 1,761 s each on 16 vCPUs (AMD EPYC, Intel Xeon).", "r²SCAN+rVV10 elastic constants in VASP, 6 runs (98 to 103 atoms): 1,944 to 3,958 s each on 16 vCPUs (AMD EPYC, Intel Xeon).", "HSE06 levels in VASP, 4 runs (98 to 100 atoms): 193 to 255 s each on 16 vCPUs (AMD EPYC, Intel Xeon).", "r²SCAN optical spectrum in VASP, 4 runs (98 to 100 atoms): 350 to 934 s each on 16 vCPUs (AMD EPYC, Intel Xeon)."]}